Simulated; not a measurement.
{"formula": "CuNi2SeS2", "space_group": "Cmc2_1", "property": "band gap", "method": {"name": "HSE06, without phonons or spin–orbit coupling", "program": "dft", "known_error": "In our tests HSE06 left no gap in two magnets that are measured to have one of about 1 eV or more."}, "notes": ["The calculation keeps the crystal's symmetry, so it could miss a gap that needs orbitals or charges to order, or atoms to pair.", "The remaining notes are on the crystal's structure and ground state.", "Without a U, r²SCAN can turn an insulating sulfide or selenide with moments into a metal, as r²SCAN did GaV₄S₈ in our tests, though most such metals had no gap in HSE06 either.", "r²SCAN can give a metal moments that are too large, or that the real one lacks, and can choose the wrong order."], "values": {"band_gap_eV": 0.0}, "structure": {"cell": {"a": 10.837, "b": 6.172, "c": 6.313}, "sites": [["Cu", "4a", 0, 0.1812, 0], ["Ni", "8b", 0.1744, 0.3594, 0.4898], ["Se", "4a", 0, 0.1872, 0.6239], ["S", "8b", 0.1739, 0.3206, 0.1388]], "relaxed_in": "r²SCAN", "starting_structure": "a calculated one from the Alexandria database"}, "ground_state": {"method": "r²SCAN", "program": "dft", "energy_above_hull_meV_per_atom": 80, "band_gap_eV": 0.0, "magnetic_order": "antiferromagnetic"}, "run_times": {"this_property": ["HSE06 single point with band energies, 2 runs (12 atoms, 90 k-points, spin-polarised): 2.7 min (bands at 10 k-points) and 3.6 min (bands at 12 k-points) on 16 vCPUs (AMD EPYC).", "PBEsol+U single point, 6 runs (12 atoms, 3×3×3 k-mesh, spin-polarised): 14 to 41 s each on 4 vCPUs, summing to 2.2 min.", "PBEsol+U search for the lowest filling of the orbitals (12 atoms, 3×3×3 k-mesh, spin-polarised, light settings): 2.3 min on 4 vCPUs (Intel Xeon).", "Together these used 2.0 vCPU-hours."]}}